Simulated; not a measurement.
{"title": "Surface group's replacement, on α-cristobalite SiO₂(101) with 4.9 single silanols per nm²: EtOH replaces a surface OH with OEt, releasing H₂O", "sort": "surface group's replacement", "process": "Steps of this sort occur in a surface's treatment before or during atomic layer deposition. These molecules and this surface are one of many combinations that were calculated for comparison, and need not be a working process.", "equation": "OH* + EtOH → OEt* + H₂O", "notation": "A star marks what is bound to the surface.", "surface": "α-cristobalite SiO₂(101) with 4.9 single silanols per nm²", "molecules": ["EtOH, ethanol", "H₂O, water"], "series": [{"series": "on several surfaces: EtOH replaces a surface OH with OEt, releasing H₂O", "what_changes": "the surface", "here": "α-cristobalite SiO₂(101) with 4.9 single silanols per nm²"}, {"series": "on α-cristobalite SiO₂(101) with 4.9 single silanols per nm²: HY replaces a surface OH with Y, releasing H₂O", "what_changes": "the molecule HY", "here": "EtOH"}], "method": {"slab": "The slab was cut from the bulk crystal, with two sheets of tetrahedra. Its lowest layers are held at the bulk's places, and their cut bonds are capped with H. Its top was annealed with the learned potential PET-MAD-S 1.6, and r²SCAN+rVV10 then chose among several forms. The cell has r²SCAN+rVV10's own lattice constants. For this record DFT relaxed all but the 40 held atoms of the slab's 112 (Si₃₂H₁₆O₆₄), in a periodic cell of 12.86 by 12.86 Å at 99° (1.63 nm²) that is 25 Å high. Any DFT that went into making the slab beforehand, as for its lattice constants, was done in our DFT code, another plane-wave PAW code.", "dft": "Plane-wave PAW DFT in VASP 6.6.1, with a cutoff of 500 eV, the Γ point alone, Gaussian smearing of 0.01 eV and a dipole correction. Each gas is one molecule in a box, at the same cutoff. The PAW datasets are VASP's C_GW_new, H_GW, O_GW_new and Si, whose projectors are applied in real space on slabs. Structures were converged on r²SCAN+rVV10's own forces, to 0.03 eV/Å unless a doubt says otherwise, by our optimiser, in which a learned potential only chooses the next point. Each energy is then a single point from a fresh start, with its total moment held at a whole number. Where a closed shell on a slab had orbitals that polarise easily, or a narrow gap, a start with opposed moments was tried too, and a triplet if that won, if the gap was narrow or, in r²SCAN+rVV10, if one atom had filled and empty levels close together. A molecule with a small gap was tried at other total moments. Other methods began from r²SCAN+rVV10's moments, and on a slab kept an open shell's total. The lowest state is given, and that search can miss a lower one. The values in HSE06-D3(BJ), rev-vdW-DF2 and RPBE are such single points on r²SCAN+rVV10's structures, and not those methods' own minima or saddles. RPBE has no dispersion term, so can put a state that dispersion binds, as it does a large adsorbed molecule, far too high. Short launches in RPBE start each run, seed its spins, and print the charges of r²SCAN+rVV10's orbitals, which they then hold still. Their energies and forces, of which VASP can warn, aren't used.", "search": "Paths were searched with the potential PET-MAD (PET-MAD-S 1.6, learned from r²SCAN without spin), with D3(BJ) added. From 4 choices of reacting atoms it relaxed 224 poses with the bonds half made, tried to climb from 32 of them to saddles, and drove the bonds from 20 other starts, and found 49 paths, repeats included. The choices were of these sorts: in place of an OH bonded to one Si, with the molecule's hydrogen going straight to the OH; in place of an OH bonded to one Si, with the molecule's proton passed on by an OH bonded to one Si. A second learned potential made 171 further searches for saddles and relaxed 200 poses of the adsorbed gas. 7 of the lowest paths were then tried in DFT. The record gives one that runs downhill from the gas if there is one, and otherwise the lowest, preferring those without side reactions. Each saddle has a negative curvature in DFT, and was followed down on both sides. A lower path, or another reaction altogether, may exist. Any barrier between the gas and the path's start wasn't searched for in DFT.", "clusters": "A value “on a cluster” is the slab's in HSE06-D3(BJ), plus the named method's less HSE06-D3(BJ)'s on C2H10O5Si, which is cut from each structure around the reacting atoms, with H on its 3 cut bonds. A gas is its own cluster. Those runs are PySCF's, all-electron and scalar-relativistic (X2C), with density fitting and no counterpoise correction. The functionals are in x2c-TZVPPall with added diffuse functions, and the VV10 and rVV10 terms are evaluated on densities that were converged without them. CCSD(T) is on restricted Hartree–Fock orbitals in x2c-TZVPPall, with a frozen core, and without the empty natural orbitals that MP2 and HSE06 hardly fill. MP2 adds those orbitals and the step to x2c-QZVPPall with diffuse functions, without extrapolating. Whatever the cluster leaves out, such as most of a molecule's binding by dispersion, stays the hybrid's. As a test of the cut, the change from r²SCAN+rVV10 to HSE06-D3(BJ) in the barrier differs by 0.04 eV between cluster and slab, or 3% of that value. In six other cases, ωB97M-V's values on a cluster lay a mean 0.07 eV (6%) from its values on the whole slab in our DFT code, mostly binding more, and 0.19 eV (25%) for one adsorption.", "zero_point_terms": "They are harmonic, from the vibrations of 15 atoms at and around the reacting bonds, with all the others held. Each is for r²SCAN+rVV10's own states, and needn't suit a method whose value is between others. DFT's are from central differences of 0.03 Å, which soften the turning of an X–H, so that a free H₂'s or HF's reads up to about 200i cm⁻¹. "}, "known_errors": ["This sort of step hasn't been checked against measurements. Where 17 of our saddles' energies from the gas were set against experiments, mostly for small molecules on silicon and metals, r²SCAN+rVV10 was off by 0.38 eV on average (70% of their mean size), and too low in 16. On the same structures the error was 0.30 eV (55%) in rev-vdW-DF2, 0.28 eV (51%) in RPBE. These checks, and any counts of repeated searches, are from calculations in our DFT code, another code. On our DFT code's structures for 81 cases, VASP's barriers and energies differed from that code's by a mean 0.016 eV in r²SCAN+rVV10 (1.4% of their mean size), by 0.009 eV or less in HSE06-D3(BJ) and RPBE (under 1%), and by 0.031 eV in rev-vdW-DF2 (3%). In the 38 quickest of 64 cases that were repeated whole, r²SCAN+rVV10's values differed by a median 0.013 eV (1%). But three of those searches ended with another path or site, and had values up to fourfold, or 1.5 eV, apart.", "In 97 random steps of this kind, searched with one potential, a second search with twice the tries found a path more than 0.1 eV lower, or one with no barrier, in 16, where barriers averaged 0.9 eV. Three slower ones hadn't ended, and neither search can find a mechanism that wasn't among its routes.", "In our DFT code, a finer k-mesh moved barriers and reaction energies by under 0.01 eV on average (under 1%), and by 0.17 eV at most.", "Energies are electronic ones, extrapolated to no smearing, with no zero-point, thermal or entropy terms and no spin–orbit coupling. They hold for this slab and coverage, and the slab's size wasn't varied for this case."], "reacting_bonds": {"site_and_mechanism": "in place of an OH bonded to one Si, with the molecule's hydrogen going straight to the OH", "bonds_to_form": ["H121–O105", "Si81–O115"], "bonds_to_break": ["O115–H121", "Si81–O105"]}, "outcome": "One saddle was found on the path.", "values": [{"quantity": "barrier", "definition": "The energy of the saddle less that of the adsorbed complex. The path itself starts 0.13 eV above the latter, and no barrier between those two was calculated.", "eV": {"r²SCAN+rVV10": 1.46, "CCSD(T) on a cluster": 1.61, "HSE06-D3(BJ)": 1.51, "rev-vdW-DF2": 1.4, "RPBE": 1.84, "ωB97M-V on a cluster": 1.52}, "agreement": "The slab's 3 methods with dispersion span 0.11 eV, or 8% of r²SCAN+rVV10's value.", "zero_point_term_to_add_eV": {"r²SCAN+rVV10": -0.09}}, {"quantity": "saddle's energy from the gas", "definition": "The energy of the saddle less that of the reactants apart. It's negative where the saddle lies below the gas's level.", "eV": {"r²SCAN+rVV10": 0.58, "CCSD(T) on a cluster": 0.77, "HSE06-D3(BJ)": 0.67, "rev-vdW-DF2": 0.57, "RPBE": 1.47, "ωB97M-V on a cluster": 0.68}, "agreement": "The slab's 3 methods with dispersion agree on the sign, and span 0.10 eV, or 17% of r²SCAN+rVV10's value. RPBE, without dispersion, has the same sign as r²SCAN+rVV10.", "zero_point_term_to_add_eV": {"r²SCAN+rVV10": -0.02}}, {"quantity": "reverse barrier", "definition": "The energy of the saddle less that of the path's end.", "eV": {"r²SCAN+rVV10": 1.41, "CCSD(T) on a cluster": 1.61, "HSE06-D3(BJ)": 1.48, "rev-vdW-DF2": 1.36, "RPBE": 1.7, "ωB97M-V on a cluster": 1.5}, "agreement": "The slab's 3 methods with dispersion span 0.12 eV, or 9% of r²SCAN+rVV10's value.", "zero_point_term_to_add_eV": {"r²SCAN+rVV10": -0.09}}, {"quantity": "adsorption energy", "definition": "The energy of the adsorbed complex less that of the reactants apart. It's negative where the gas binds, before it reacts. Only places near the reacting sites were searched.", "eV": {"r²SCAN+rVV10": -0.89, "CCSD(T) on a cluster": -0.84, "HSE06-D3(BJ)": -0.84, "rev-vdW-DF2": -0.83, "RPBE": -0.37, "ωB97M-V on a cluster": -0.84}, "agreement": "The slab's 3 methods with dispersion agree on the sign, and span 0.06 eV, or 7% of r²SCAN+rVV10's value. RPBE, without dispersion, has the same sign as r²SCAN+rVV10.", "zero_point_term_to_add_eV": {"r²SCAN+rVV10": 0.07}}, {"quantity": "reaction energy", "definition": "The energy of the products apart less that of the reactants apart. It's negative where the step releases energy. The surface after was relaxed from this path's end, and may not be in its lowest form.", "eV": {"r²SCAN+rVV10": -0.04, "CCSD(T) on a cluster": -0.1, "HSE06-D3(BJ)": -0.06, "rev-vdW-DF2": -0.05, "RPBE": 0.14, "ωB97M-V on a cluster": -0.08}, "agreement": "The slab's 3 methods with dispersion agree on the sign, and span 0.02 eV. RPBE, without dispersion, has the opposite sign to r²SCAN+rVV10.", "zero_point_term_to_add_eV": {"r²SCAN+rVV10": -0.05}}, {"quantity": "reaction energy to the lowest product found", "definition": "The same equation's energy, to the lowest product of a separate search over sites and conformers, which a learned potential proposed and DFT relaxed. No path to that product was calculated. This case's series take this value. Its route or site, before it relaxed: in place of an OH bonded to one Si, with the molecule's hydrogen going straight to the OH. In it Si74 is bonded to O67, O69, O50 and O115; O115 is bonded to C114 and Si74.", "eV": {"r²SCAN+rVV10": -0.12, "HSE06-D3(BJ)": -0.16, "rev-vdW-DF2": -0.14, "RPBE": 0.06}, "agreement": "The slab's 3 methods with dispersion agree on the sign, and span 0.04 eV, or 33% of r²SCAN+rVV10's value. RPBE, without dispersion, has the opposite sign to r²SCAN+rVV10."}, {"quantity": "reaction energy before anything leaves", "definition": "The energy of the path's end less that of the reactants apart.", "eV": {"r²SCAN+rVV10": -0.84, "CCSD(T) on a cluster": -0.84, "HSE06-D3(BJ)": -0.81, "rev-vdW-DF2": -0.78, "RPBE": -0.23, "ωB97M-V on a cluster": -0.82}, "agreement": "The slab's 3 methods with dispersion agree on the sign, and span 0.06 eV, or 7% of r²SCAN+rVV10's value. RPBE, without dispersion, has the same sign as r²SCAN+rVV10.", "zero_point_term_to_add_eV": {"r²SCAN+rVV10": 0.07}}, {"quantity": "desorption energy of what leaves", "definition": "The energy of the products apart less that of the path's end. It includes the surface's relaxation afterwards, and no barrier to it was searched for.", "eV": {"r²SCAN+rVV10": 0.8, "CCSD(T) on a cluster": 0.74, "HSE06-D3(BJ)": 0.75, "rev-vdW-DF2": 0.74, "RPBE": 0.37, "ωB97M-V on a cluster": 0.74}, "agreement": "The slab's 3 methods with dispersion agree on the sign, and span 0.06 eV, or 8% of r²SCAN+rVV10's value. RPBE, without dispersion, has the same sign as r²SCAN+rVV10.", "zero_point_term_to_add_eV": {"r²SCAN+rVV10": -0.13}}], "rate_constants": {"about": "log₁₀ of rates in s⁻¹ over one saddle at one site, by harmonic transition-state theory. Each takes its method's energies, and r²SCAN+rVV10's quantum vibrations of the atoms that the zero-point terms cover, with those under 50 cm⁻¹ raised to that. The spread is that of the methods with dispersion. It isn't the whole error, since tunnelling, other paths, anharmonic motion and the other atoms' entropy are left out. None is given where a barrier is too low for the theory, or from a molecule that the method binds by under 3kT. They haven't been checked against measurements, and aren't rates of growth or etching.", "tables": [{"of": "From the gas over the saddle. It's for a free site and an ideal gas at 1 Torr, and holds while adsorbed molecules mostly desorb again. None is given where they would mostly fill the site.", "rates": [{"celsius": 100, "log10_per_second": {"r²SCAN+rVV10": -7.4, "CCSD(T) on a cluster": -10.1, "HSE06-D3(BJ)": -8.7, "rev-vdW-DF2": -7.3, "RPBE": -19.5, "ωB97M-V on a cluster": -8.8}, "spread_in_decades": 2.8}, {"celsius": 200, "log10_per_second": {"r²SCAN+rVV10": -5.8, "CCSD(T) on a cluster": -7.9, "HSE06-D3(BJ)": -6.8, "rev-vdW-DF2": -5.7, "RPBE": -15.3, "ωB97M-V on a cluster": -6.9}, "spread_in_decades": 2.2}, {"celsius": 300, "log10_per_second": {"r²SCAN+rVV10": -4.7, "CCSD(T) on a cluster": -6.4, "HSE06-D3(BJ)": -5.6, "rev-vdW-DF2": -4.7, "RPBE": -12.6, "ωB97M-V on a cluster": -5.6}, "spread_in_decades": 1.7}, {"celsius": 400, "log10_per_second": {"r²SCAN+rVV10": -4.0, "CCSD(T) on a cluster": -5.4, "HSE06-D3(BJ)": -4.7, "rev-vdW-DF2": -3.9, "RPBE": -10.6, "ωB97M-V on a cluster": -4.7}, "spread_in_decades": 1.5}]}, {"of": "From the adsorbed complex over the saddle. The molecule can desorb instead, so this doesn't rank gases by how readily they react.", "rates": [{"celsius": 100, "log10_per_second": {"r²SCAN+rVV10": -6.4, "CCSD(T) on a cluster": -8.4, "HSE06-D3(BJ)": -7.1, "rev-vdW-DF2": -5.6, "RPBE": -11.5, "ωB97M-V on a cluster": -7.2}, "spread_in_decades": 2.8}, {"celsius": 200, "log10_per_second": {"r²SCAN+rVV10": -2.5, "CCSD(T) on a cluster": -4.1, "HSE06-D3(BJ)": -3.1, "rev-vdW-DF2": -1.8, "RPBE": -6.6, "ωB97M-V on a cluster": -3.1}, "spread_in_decades": 2.3}, {"celsius": 300, "log10_per_second": {"r²SCAN+rVV10": 0.0, "CCSD(T) on a cluster": -1.3, "HSE06-D3(BJ)": -0.5, "rev-vdW-DF2": 0.6, "RPBE": -3.3, "ωB97M-V on a cluster": -0.5}, "spread_in_decades": 1.9}, {"celsius": 400, "log10_per_second": {"r²SCAN+rVV10": 1.8, "CCSD(T) on a cluster": 0.7, "HSE06-D3(BJ)": 1.4, "rev-vdW-DF2": 2.3, "RPBE": -1.0, "ωB97M-V on a cluster": 1.4}, "spread_in_decades": 1.6}]}, {"of": "Backwards from the path's end over the saddle. The molecule can desorb instead, so this doesn't rank gases by how readily they react.", "rates": [{"celsius": 100, "log10_per_second": {"r²SCAN+rVV10": -5.5, "CCSD(T) on a cluster": -8.2, "HSE06-D3(BJ)": -6.4, "rev-vdW-DF2": -4.7, "RPBE": -9.4, "ωB97M-V on a cluster": -6.7}, "spread_in_decades": 3.5}, {"celsius": 200, "log10_per_second": {"r²SCAN+rVV10": -1.7, "CCSD(T) on a cluster": -3.9, "HSE06-D3(BJ)": -2.5, "rev-vdW-DF2": -1.1, "RPBE": -4.8, "ωB97M-V on a cluster": -2.7}, "spread_in_decades": 2.8}, {"celsius": 300, "log10_per_second": {"r²SCAN+rVV10": 0.7, "CCSD(T) on a cluster": -1.1, "HSE06-D3(BJ)": 0.1, "rev-vdW-DF2": 1.2, "RPBE": -1.8, "ωB97M-V on a cluster": -0.1}, "spread_in_decades": 2.3}, {"celsius": 400, "log10_per_second": {"r²SCAN+rVV10": 2.4, "CCSD(T) on a cluster": 0.9, "HSE06-D3(BJ)": 1.9, "rev-vdW-DF2": 2.8, "RPBE": 0.3, "ωB97M-V on a cluster": 1.7}, "spread_in_decades": 1.9}]}]}, "notes": ["HSE06-D3(BJ)'s exact exchange is on VASP's coarser grid (PRECFOCK = Fast). "], "states": {"about": "All of these are r²SCAN+rVV10's, unless a key names another method. An atom's number is its place in the cell, and a bonded neighbour is any atom within about 1.3 times the sum of the covalent radii, which at a saddle can be a mere contact. Energies count from the surface before the step, with any arriving gas far away. An imaginary wavenumber is from DFT's curvature along a direction that the optimiser's model gave, so its size is roughly a lower limit. Stiff vibrations are the harmonic ones above 1300 cm⁻¹, of the atoms around the reacting bonds alone. A slab's gap and edges are those of the whole thin slab at its k-points, surface states and underside included, so they aren't the material's own. Where a molecule has no bound empty level, its LUMO is a state of its box. The dipole is the whole cell's, and is positive where its positive end is on top. Bader's charges are from VASP's smooth valence density, in basins that critic2 found, and in tests lay up to 0.23 e from those of our DFT code (about 6% of Si's, and 10% of H's). ", "in_order": [{"state": "the surface before the step", "is": "a minimum", "lengths_Å": {"Si81–O105": 1.63}, "stiff_vibrations_per_cm": [3772], "bonded_neighbours_Å": {"Si81": "O85 1.62, O78 1.62, O57 1.62, O105 1.63", "O105": "H109 0.96, Si81 1.63"}, "bader_charges_e": {"Si81": 3.24, "O105": -1.47}, "gap_eV": {"r²SCAN+rVV10": 6.71, "HSE06-D3(BJ)": 7.75}, "band_edges_from_the_vacuum_eV": {"r²SCAN+rVV10": {"highest_filled": -8.31, "lowest_empty": -1.59}, "HSE06-D3(BJ)": {"highest_filled": -9.19, "lowest_empty": -1.44}}, "dipole_e_Å": -0.1}, {"state": "the arriving gas", "is": "a molecule of C₂H₆O", "lengths_Å": {"O115–H121": 0.96}, "bonded_neighbours_Å": {"O115": "H121 0.96, C114 1.43", "H121": "O115 0.96"}, "bader_charges_e": {"O115": -1.18, "H121": 0.61}, "homo_lumo_gap_eV": {"r²SCAN+rVV10": 6.29, "HSE06-D3(BJ)": 6.94}}, {"state": "the adsorbed complex", "is": "a minimum off the path, the lowest that was found with the gas whole, which may lie at another site", "energy_eV": -0.89, "lengths_Å": {"O115–H121": 0.98, "O115–H102": 1.71, "O115–H110": 1.8}, "bonded_neighbours_Å": {"H102": "O98 0.98", "H110": "O106 0.98", "O115": "H121 0.98, C114 1.45", "H121": "O115 0.98"}, "bader_charges_e": {"H102": 0.7, "H110": 0.68, "O115": -1.24, "H121": 0.69, "sum over the atoms from the gas": 0.04}, "gap_eV": {"r²SCAN+rVV10": 6.34, "HSE06-D3(BJ)": 7.36}, "dipole_e_Å": 0.3}, {"state": "the path's start", "is": "a minimum", "energy_eV": -0.76, "lengths_Å": {"H121–O105": 2.07, "Si81–O115": 3.69, "O115–H121": 0.97, "Si81–O105": 1.64}}, {"state": "the saddle", "is": "a saddle", "energy_eV": 0.58, "lengths_Å": {"H121–O105": 1.28, "Si81–O115": 1.78, "O115–H121": 1.14, "Si81–O105": 1.92}, "angles_deg": {"O115–H121–O105": 125, "Si81–O105–H121": 77, "H121–O115–Si81": 87, "O105–Si81–O115": 71}, "imaginary_wavenumber_per_cm": 893, "bonded_neighbours_Å": {"Si81": "O78 1.64, O57 1.65, O85 1.66, O115 1.78, O105 1.92", "O105": "H109 0.98, Si81 1.92", "O115": "H121 1.14, C114 1.45, Si81 1.78", "H121": "O115 1.14"}, "bader_charges_e": {"Si81": 3.25, "O105": -1.4, "O115": -1.35, "H121": 0.66}, "gap_eV": {"r²SCAN+rVV10": 6.41, "HSE06-D3(BJ)": 7.42}, "dipole_e_Å": 0.34}, {"state": "the path's end", "is": "a minimum", "energy_eV": -0.84, "lengths_Å": {"H121–O105": 0.98, "Si81–O115": 1.63, "O115–H121": 1.76, "Si81–O105": 3.94}, "bonded_neighbours_Å": {"Si81": "O85 1.61, O57 1.62, O78 1.62, O115 1.63", "O105": "H109 0.97, H121 0.98", "O115": "C114 1.45, Si81 1.63", "H121": "O105 0.98"}, "bader_charges_e": {"Si81": 3.24, "O105": -1.32, "O115": -1.39, "H121": 0.67}, "gap_eV": {"r²SCAN+rVV10": 6.37, "HSE06-D3(BJ)": 7.43}, "dipole_e_Å": 0.04}, {"state": "the surface after the step", "is": "a minimum", "lengths_Å": {"Si81–O115": 1.62}, "bonded_neighbours_Å": {"Si81": "O57 1.62, O85 1.62, O115 1.62, O78 1.62", "O115": "C114 1.44, Si81 1.62"}, "bader_charges_e": {"Si81": 3.24, "O115": -1.39}, "gap_eV": {"r²SCAN+rVV10": 6.25, "HSE06-D3(BJ)": 7.27}, "band_edges_from_the_vacuum_eV": {"r²SCAN+rVV10": {"highest_filled": -7.57, "lowest_empty": -1.32}, "HSE06-D3(BJ)": {"highest_filled": -8.44, "lowest_empty": -1.17}}, "dipole_e_Å": 0.13}, {"state": "the leaving gas", "is": "a molecule of H₂O", "lengths_Å": {"H121–O105": 0.96}, "stiff_vibrations_per_cm": [1628, 3779, 3883], "bonded_neighbours_Å": {"O105": "H121 0.96, H109 0.96", "H121": "O105 0.96"}, "bader_charges_e": {"O105": -1.23, "H121": 0.61}, "homo_lumo_gap_eV": {"r²SCAN+rVV10": 7.2, "HSE06-D3(BJ)": 7.95}}]}, "structures": {"about": "Positions in Å of the reacting groups and the atoms that hold them, with the vacuum along +z. The slab is periodic in its plane, so two bonded atoms may be printed a cell apart. The minima and saddles are r²SCAN+rVV10's.", "the path's start": "O57 5.24 11.15 11.63; O78 3.71 13.18 12.38; Si81 5.02 12.31 12.73; O85 6.31 13.28 12.84; O105 4.65 11.66 14.19; H109 5.08 10.84 14.45; C113 3.85 16.21 16.01; C114 4.29 14.91 15.38; O115 3.21 13.96 15.50; H116 3.63 16.08 17.07; H117 2.96 16.60 15.51; H118 4.65 16.96 15.90; H119 4.53 15.06 14.32; H120 5.18 14.51 15.89; H121 3.56 13.10 15.21", "the saddle": "O57 5.31 11.11 11.78; O78 3.68 13.07 12.48; Si81 4.98 12.21 12.97; O85 6.26 13.24 12.76; O105 3.96 10.89 13.91; H109 4.25 9.96 13.83; C113 4.72 14.74 15.33; C114 5.64 13.56 15.51; O115 5.21 12.43 14.72; H116 3.70 14.51 15.65; H117 4.69 15.05 14.28; H118 5.08 15.59 15.91; H119 6.66 13.79 15.18; H120 5.67 13.22 16.54; H121 4.49 11.55 14.86", "the path's end": "O57 5.27 11.13 11.71; O78 3.72 13.10 12.42; Si81 5.10 12.32 12.79; O85 6.32 13.37 12.82; O105 3.11 10.00 15.28; H109 3.28 9.09 15.01; C113 4.20 13.42 15.80; C114 5.30 12.43 15.48; O115 5.01 11.68 14.28; H116 3.24 12.90 15.91; H117 4.11 14.18 15.02; H118 4.42 13.93 16.74; H119 6.26 12.93 15.35; H120 5.40 11.68 16.27; H121 3.86 10.49 14.87"}, "run_times": ["search for the step's paths with the learned potential PET-MAD and D3(BJ) (121 atoms): 5,772 s on 16 vCPUs (AMD EPYC).", "first guesses at the step's saddles with the learned potential PET-MAD and D3(BJ) (121 atoms): 529 s on 16 vCPUs (AMD EPYC).", "searches for saddles and their ends with a learned potential, and not DFT, 3 runs (121 atoms): 28 to 199 s each on one shared H100.", "relaxations with a learned potential, and not DFT, 2 runs (118 to 121 atoms): 35 to 51 s each on one shared H100.", "checks of the proposed structures with the learned potential PET-MAD and D3(BJ), 2 runs (121 atoms): 37 to 167 s each on 8 vCPUs (AMD EPYC, Intel Xeon).", "search for the lowest product with the learned potential PET-MAD and D3(BJ) (121 atoms): 524 s on 16 vCPUs (Intel Xeon).", "single points of a molecule or a capped cluster in HSE06-D3(BJ), ωB97M-V, r²SCAN+rVV10, in a triple-zeta basis, in PySCF, 7 runs (3 to 18 atoms): 8 to 124 s each on 8 vCPUs (AMD EPYC, Intel Xeon).", "CCSD(T) of a molecule or a capped cluster in a triple-zeta basis, with MP2 in a quadruple-zeta one, in PySCF, 3 runs (3 to 9 atoms): 8 to 42 s each on 8 vCPUs (AMD EPYC, Intel Xeon).", "CCSD(T) of a molecule or a capped cluster in a triple-zeta basis, with MP2 in a quadruple-zeta one, in PySCF, 4 runs (15 to 18 atoms): 123 to 468 s each on 16 vCPUs (AMD EPYC, Intel Xeon)."]}